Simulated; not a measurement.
{"formula": "ZrFe5P3", "space_group": "Pnma", "property": "electric field gradients and quadrupole couplings", "method": {"name": "r²SCAN", "program": "dft", "known_error": "In our tests on 74 crystals, none a known magnet or with a U, 83 quadrupole couplings lay typically 10% from the measured ones, but small ones can be far off, and in four salts with nearly degenerate d orbitals Fe's Mössbauer splittings were mostly 1.6 to 3 times too large."}, "notes": ["The gradients are for atoms at rest. Vzz is the tensor's principal value of largest size. A coupling is the size of eQVzz/h, for the isotope's tabulated quadrupole moment Q (Stone, IAEA, INDC(NDS)-0833, 2021). A site's number counts its element's sites in the structure's order.", "The remaining notes are on the crystal's structure and ground state.", "r²SCAN puts the magnetic metals Cr, Fe and Co too low in energy beside many of their compounds, so one that has been made can seem unstable, most of all where that element is among its competing phases.", "r²SCAN can give a metal moments that are too large, or that the real one lacks, and can choose the wrong order."], "caution": "Some of these results are doubtful; see the notes after them.", "structure": {"cell": {"a": 11.786, "b": 3.591, "c": 10.334}, "sites": [["Zr", "4c", 0.2032, 0.25, 0.076], ["Fe", "4c", 0.1782, 0.25, 0.7777], ["Fe", "4c", 0.2033, 0.25, 0.3691], ["Fe", "4c", 0.4303, 0.25, 0.961], ["Fe", "4c", 0.4899, 0.25, 0.5934], ["Fe", "4c", 0.4857, 0.25, 0.2057], ["P", "4c", 0.1158, 0.25, 0.5698], ["P", "4c", 0.3745, 0.25, 0.7592], ["P", "4c", 0.3957, 0.25, 0.4066]], "relaxed_in": "r²SCAN", "starting_structure": "a calculated one from the Materials Cloud three-dimensional crystals database, as copied in the data set Massive Atomic Diversity"}, "values": {"sites": {"Zr": {"Vzz_1e21_V_per_m2": -2.22, "asymmetry": 0.48, "isotope": "91Zr", "quadrupole_coupling_size_MHz": 9.47, "highest_NQR_line_MHz": 2.73}, "Fe1": {"Vzz_1e21_V_per_m2": -2.26, "asymmetry": 0.61}, "Fe2": {"Vzz_1e21_V_per_m2": -1.79, "asymmetry": 0.62}, "Fe3": {"Vzz_1e21_V_per_m2": 1.71, "asymmetry": 0.15}, "Fe4": {"Vzz_1e21_V_per_m2": -1.09, "asymmetry": 0.89}, "Fe5": {"Vzz_1e21_V_per_m2": -5.52, "asymmetry": 0.73}, "P1": {"Vzz_1e21_V_per_m2": 2.37, "asymmetry": 0.56}, "P2": {"Vzz_1e21_V_per_m2": -2.73, "asymmetry": 0.32}, "P3": {"Vzz_1e21_V_per_m2": 1.23, "asymmetry": 0.2}}}, "ground_state": {"method": "r²SCAN", "program": "dft", "energy_above_hull_meV_per_atom": 15, "magnetic_order": "antiferromagnetic"}, "notes_on_the_results": {"notes": ["At Fe1, Fe2, Fe3, Fe4, Fe5, P1, P2 and P3, a coarser mesh of k-points may change the gradient by up to a quarter, or by 0.04 × 10²¹ V/m² where it is small.", "The gradients are those of the magnetic state, whose order, uneven filling of the orbitals or slight distortion can give a site a gradient or an asymmetry that the structure's symmetry forbids. Where it makes a site's atoms differ, the largest is given. Vzz runs from −2.22 to −2.07 at Zr, from −2.26 to +1.98 at Fe1, from −1.79 to +1.69 at Fe2, from −0.73 to +1.71 at Fe3, from −1.09 to −0.76 at Fe4, from −5.52 to −3.66 at Fe5, from −2.04 to +2.37 at P1 and from +0.84 to +1.23 at P3. An NQR line leaves out the hyperfine field of that order, which would split it.", "Where the asymmetry is near 1, Vzz's sign and axis say little.", "The remaining notes are on the crystal's structure and ground state.", "The crystal lies 15 meV per atom above another structure of this formula, one from our own calculations in space group P2_1/m.", "In its magnetic order, a distortion shifts atoms by up to 0.06 Å, which is averaged out in the structure that is given."]}, "run_times": {"this_property": ["r²SCAN single point with electric field gradients, 2 runs (36 atoms, spin-polarised): 9.1 min (120 k-points) and 20 min (240 k-points) on 16 vCPUs (AMD EPYC)."]}}